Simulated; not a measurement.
{"formula": "Mg2NF", "space_group": "I4_1/amd", "property": "point defect", "of": {"defect": "F vacancy"}, "method": {"name": "DD-RSH-CAM supercell at one k-point, with the atoms held where r²SCAN left them after a search in PBEsol, and corrected for its size", "program": "VASP 6.6.1, with our DFT code for the band gap and the permittivities, and pydefect 0.10.1 for the correction", "known_error": "Seven anion vacancies' levels were 0.2 eV from measured ones on average."}, "notes": ["Charges from +1 to −1 were calculated, in a supercell of 72 atoms whose images lie 10.1 Å apart. There, at one mean-value k-point, away from Γ, VASP relaxed six defect structures with PBEsol, and then, with r²SCAN, the best at each charge that the defect held. A relaxation stops, often at its first step in the second functional, once it is predicted to gain under 4 meV more in the first or 8 meV in the second, and that gain is counted. One that runs out of steps may have up to 50 meV left. The size correction (after Kumagai and Oba) uses a static permittivity of 9.0 to 12.5 by axis.", "In our tests on seven alkali halides, DD-RSH-CAM's gap was within 0.45 eV of the measured one in five, and 0.8 and 1.3 eV too wide in the two fluorides. So this gap may be too wide, and levels may lie nearer one edge or both than is given.", "The remaining notes are on the crystal's structure and ground state.", "The gap in r²SCAN is typically 20 to 30% too narrow, by our tests."], "structure": {"origin_choice": 2, "cell": {"a": 4.173, "c": 10.054}, "sites": [["Mg", "8e", 0, 0.25, 0.0874], ["N", "4a", 0, 0.75, 0.125], ["F", "4b", 0, 0.25, 0.375]], "relaxed_in": "r²SCAN", "starting_structure": "a calculated one from the Materials Project"}, "values": {"host_band_gap_eV": 4.88, "stable_charges": [1, 0, -1], "transition_levels": [{"charges": "+1/0", "above_valence_band_eV": 3.09, "below_conduction_band_eV": 1.8}, {"charges": "0/-1", "above_valence_band_eV": 3.91, "below_conduction_band_eV": 0.97}]}, "ground_state": {"method": "r²SCAN", "program": "our DFT code", "energy_above_hull_meV_per_atom": 4, "magnetic_order": "none"}, "notes_on_the_results": {"notes": ["VASP then ran DD-RSH-CAM on three of the defect's structures and on the perfect cell, with the atoms held. Those are the states that were stable in r²SCAN or might become so, and the hybrid hasn't tested any other charge. The valence-band top is the perfect cell's highest level, moved by r²SCAN's step from its k-point to the true top, and the gap of 4.9 eV is DD-RSH-CAM's by our DFT code. DD-RSH-CAM's share of exact exchange falls from 100% at short range to 29% at long range, which is the inverse of the crystal's electronic permittivity, and is half way between at 0.4 Å.", "As the Fermi level rises through the gap, the defect's charge goes from +1 to 0, then −1. (+1/0) lies 3.09 eV above the valence-band top and 1.80 eV below the conduction-band bottom. (0/−1) lies 3.91 eV above the valence-band top and 0.97 eV below the conduction-band bottom.", "Counting from the valence-band top, the study from r²SCAN's energies, in HSE06's gap of 3.6 eV, has (+1/0) at 2.29 eV; (0/−1) at 3.17 eV. That puts (+1/0) 1.31 eV and (0/−1) 0.43 eV below HSE06's conduction-band bottom.", "At a charge of +1, its 4 nearest Mg (at first 2.12 Å away) move about 0.1 Å outwards. At a charge of 0, with one unpaired electron and 64% of the atoms' spin on eight N, its 4 nearest Mg (at first 2.12 Å away) move by under 0.05 Å on average. At a charge of −1, its 4 nearest Mg (at first 2.12 Å away) move about 0.1 Å inwards."]}, "run_times": {"this_property": ["Our DFT code, r²SCAN DFPT permittivity and Born charges with their ground state (8 atoms, 200 k-points, further k-points of its own for the field's response): 22 s on 4 vCPUs (AMD EPYC).", "Our DFT code, RPA@r²SCAN dielectric matrix at one q-point with its ground state (8 atoms, 9 k-points, 786 empty bands, 150 eV screening cutoff): 10 s on 4 vCPUs (AMD EPYC).", "Our DFT code, DD-RSH-CAM single point (8 atoms, 147 k-points): 16 s on 16 vCPUs (AMD EPYC).", "Our DFT code, DD-RSH-CAM's screened stand-in single point with band energies (8 atoms, 147 k-points, bands at 2 k-points): 30 s on 16 vCPUs (AMD EPYC).", "Our DFT code, r²SCAN single point (8 atoms, 128 k-points): 5 s on 4 vCPUs (AMD EPYC).", "Our DFT code, HSE06 single point with band energies (8 atoms, 147 k-points, bands at 2 k-points): 20 s on 16 vCPUs (AMD EPYC).", "Our DFT code, r²SCAN single point with band energies (8 atoms, 243 k-points, bands at 4 k-points): 4 s on 4 vCPUs (AMD EPYC).", "Our DFT code, r²SCAN DFPT Γ-point phonons, permittivity and Born charges with their ground state (8 atoms, 200 k-points, further k-points of its own for the field's response): 12 s on 16 vCPUs (AMD EPYC).", "pydefect, finite-size charge corrections, 7 runs: 2 to 3 s each on 4 vCPUs (AMD EPYC), summing to 16 s.", "Its runs, timed or not, include those on the perfect crystal, and the semilocal search for the defect's structures."]}}